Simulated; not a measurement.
{"formula": "Zn2P2O7", "space_group": "C2/m", "property": "point defect", "of": {"defect": "C on O's site", "site": ["O", "2c", 0, 0, 0.5]}, "method": {"name": "DD-RSH-CAM supercell at one k-point, with the atoms held where r²SCAN left them after a search in PBEsol, and corrected for its size", "program": "VASP 6.6.1, with our DFT code for the band gap and the permittivities, and pydefect 0.10.1 for the correction", "known_error": "Four deep acceptors' levels were 0.4 to 1.2 eV deeper than measured."}, "notes": ["Only the nearest neighbours are listed, so longer bonds may be left out.", "In our tests on nine oxides of Zn, Cd or main-group metals, DD-RSH-CAM's gap was always wider than the measured one, by 0.7 eV on average. So this gap may be too wide, and levels may lie nearer one edge or both than is given.", "The remaining notes are on the crystal's structure and ground state.", "A real form can lie above another if it is made at high pressure or temperature. DFT can also misrank two forms, as r²SCAN puts rutile above anatase, and hcp Co above bcc.", "The gap in r²SCAN is typically 20 to 30% too narrow, by our tests."], "caution": "Some of these results are doubtful; see the notes after them.", "values": {"host_band_gap_eV": 8.25, "stable_charges": null, "transition_levels": [{"charges": "+2/+1", "above_valence_band_eV": 2.43, "below_conduction_band_eV": 5.82}, {"charges": "+1/-1", "above_valence_band_eV": null, "below_conduction_band_eV": null}, {"charges": "-1/-2", "above_valence_band_eV": 4.94, "below_conduction_band_eV": 3.31}]}, "structure": {"cell": {"a": 6.563, "b": 8.263, "c": 4.513, "beta": 104.86}, "sites": [["Zn", "4g", 0, 0.3094, 0], ["P", "4i", 0.2157, 0, 0.4071], ["O", "2c", 0, 0, 0.5], ["O", "4i", 0.382, 0, 0.7136], ["O", "8j", 0.2224, 0.153, 0.222]], "relaxed_in": "r²SCAN", "starting_structure": "a calculated one from the Materials Project"}, "ground_state": {"method": "r²SCAN", "program": "our DFT code", "energy_above_hull_meV_per_atom": 10, "magnetic_order": "none"}, "notes_on_the_results": {"notes": ["Charges from +2 to −2 were calculated, in a supercell of 88 atoms whose images lie 9.7 Å apart. There, at one k-point, VASP relaxed 15 defect structures with PBEsol, and then, with r²SCAN, the best at each charge that the defect held. A relaxation stops, often at its first step in the second functional, once it is predicted to gain under 4 meV more in the first or 8 meV in the second, and that gain is counted. One that runs out of steps may have up to 50 meV left. The size correction (after Kumagai and Oba) uses a static permittivity of 8 to 27 by axis. Of three sites it is on the one that is lowest at a charge of −2, by 0.34 and 1.41 eV in PBEsol. Its other charges were started only there, and on another site its levels may differ.", "VASP then ran DD-RSH-CAM on five of the defect's structures and on the perfect cell, with the atoms held. Those are the states that were stable in r²SCAN or might become so, and the hybrid hasn't tested any other charge. The valence-band top is the perfect cell's highest level, moved by r²SCAN's step from its k-point to the true top, and the gap of 8.2 eV is DD-RSH-CAM's by our DFT code. DD-RSH-CAM's share of exact exchange falls from 100% at short range to 33% at long range, which is the inverse of the crystal's electronic permittivity, and is half way between at 0.3 Å.", "The study in r²SCAN has these doubts. The closed shell at a charge of 0 came out unstable beside a stable open one, from whose structure it wasn't started. So a lower form or spin of it may have been missed, and its energy and levels aren't settled. That charge may be the lowest in mid-gap, so the energy there isn't settled. The hybrid ran only on its structures, so a level beside a charge of 0 isn't settled here either.", "As the Fermi level rises through the gap, the defect's charge seems to go from +2 to +1, then −1, then −2. (+2/+1) lies 2.43 eV above the valence-band top and 5.82 eV below the conduction-band bottom. (+1/−1) isn't settled, and came out 3.74 eV above the valence-band top and 4.51 eV below the conduction-band bottom. It takes more than one electron at once (negative U), and there the charge 0 lies 0.35 eV higher. (−1/−2) lies 4.94 eV above the valence-band top and 3.31 eV below the conduction-band bottom.", "Counting from the valence-band top, the study from r²SCAN's energies, in HSE06's gap of 5.9 eV, has (+2/+1) at 1.11 eV; (+1/−1) at 2.21 eV; (−1/−2) at 3.38 eV. That puts (+2/+1) 4.82 eV, (+1/−1) 3.72 eV and (−1/−2) 2.56 eV below HSE06's conduction-band bottom. Not all of that study's levels are settled.", "At a charge of −2, it has 2 P at 1.69 Å and 2 Zn at 2.11 Å, where O had 2 P at 1.58 Å, and lies 0.7 Å off the site, and 2 Zn atoms have moved 0.9 Å towards the defect's site. At a charge of −1, with one unpaired electron and 68% of the atoms' spin on one C, it has 2 P at 1.71 Å and 1 Zn at 2.09 Å, where O had 2 P at 1.58 Å, and lies 0.6 Å off the site, and one Zn atom has moved 0.8 Å towards the defect's site. At a charge of +1, with one unpaired electron and 64% of the atoms' spin on one C, it has 1 O at 1.45 Å and 2 P at 1.68 to 1.77 Å, where O had 2 P at 1.58 Å, and lies 0.3 Å off the site, and one O atom has moved 0.8 Å towards the defect's site. At a charge of +2, it has 1 O at 1.30 Å and 1 P at 1.71 Å, where O had 2 P at 1.58 Å, and one O atom has moved 1.0 Å towards the defect's site.", "At a charge of +2, DD-RSH-CAM leaves a force of 1.6 eV/Å, net of any in the perfect cell, on an atom, so that state might gain up to some tenths of an eV by relaxing.", "The remaining notes are on the crystal's structure and ground state.", "The crystal lies 10 meV per atom above another structure of this formula, one from the Materials Project in space group Pbcm."]}, "run_times": {"this_property": ["Our DFT code, r²SCAN DFPT permittivity and Born charges with their ground state (11 atoms, 80 k-points): 1.9 min on 4 vCPUs (Intel Xeon 6975P-C).", "Our DFT code, RPA@r²SCAN dielectric matrix at one q-point with its ground state (11 atoms, 5 k-points, 1,062 empty bands, 150 eV screening cutoff): 12 s on 16 vCPUs (AMD EPYC).", "Our DFT code, DD-RSH-CAM single point (11 atoms, 48 k-points): 15 s on 16 vCPUs (AMD EPYC).", "Our DFT code, DD-RSH-CAM's screened stand-in single point with band energies (11 atoms, 48 k-points, bands at 1 k-point): 22 s on 16 vCPUs (AMD EPYC).", "Our DFT code, r²SCAN single point (11 atoms, 80 k-points): 6 s on 4 vCPUs (Intel Xeon).", "Our DFT code, HSE06 single point with band energies (11 atoms, 48 k-points, bands at 1 k-point): 12 s on 16 vCPUs (Intel Xeon).", "Our DFT code, r²SCAN single point with band energies (11 atoms, 192 k-points, bands at 4 k-points): 8 s on 4 vCPUs (Intel Xeon).", "Our DFT code, r²SCAN DFPT Γ-point phonons, permittivity and Born charges with their ground state (11 atoms, 80 k-points): 1.7 min on 16 vCPUs (Intel Xeon).", "pydefect, finite-size charge corrections, 20 runs: 2 to 5 s each on 4 vCPUs (Intel Xeon), summing to 47 s.", "Its runs, timed or not, include those on the perfect crystal, and the semilocal search for the defect's structures."]}}